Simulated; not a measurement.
{"formula": "Ba3In2Sb4", "space_group": "C2/m", "property": "plasma frequency and Fermi velocity", "method": {"name": "r²SCAN+rVV10", "program": "The DFT code and BoltzTraP2 26.3.1", "known_error": "In our tests on 28 metals, its plasma frequencies missed the measured ones by 13% in the median and were mostly too high, most of all in the magnets Fe and FeSn, at 1.7 and 2.6 times the measured."}, "notes": ["BoltzTraP2 interpolated the bands from 481 irreducible k-points. The sums over the Fermi surface are at 300 K, without spin–orbit coupling. The plasma frequency is Drude's, unscreened. All electrons are taken to have one mean free path λ, which isn't calculated. Correlations that make electrons heavier are left out."], "caution": "Some of these results are doubtful; see the notes after them.", "values": {"plasma_frequency_eV": 0.98, "rms_fermi_velocity_1e5_m_per_s": 3.41, "resistivity_times_mean_free_path_1e-16_ohm_m2": 188, "lowest_plasma_frequency_eV": 0.37, "highest_plasma_frequency_eV": 1.53, "resistivity_times_mean_free_path_along_best_axis_1e-16_ohm_m2": 83.5, "resistivity_times_mean_free_path_along_worst_axis_1e-16_ohm_m2": 920}, "structure": {"cell": {"a": 15.607, "b": 4.701, "c": 10.699, "beta": 123.57}, "sites": [["Ba", "2a", 0, 0, 0], ["Ba", "4i", 0.3747, 0, 0.2767], ["In", "4i", 0.3186, 0, 0.6589], ["Sb", "4i", 0.0975, 0, 0.4078], ["Sb", "4i", 0.3134, 0, 0.9144]], "relaxed_in": "r²SCAN+rVV10", "starting_structure": "a calculated one from the Alexandria database"}, "ground_state": {"method": "r²SCAN+rVV10", "program": "dft", "energy_above_hull_meV_per_atom": 36, "magnetic_order": "none"}, "notes_on_the_results": {"notes": ["The plasma frequency is 1.53 eV along b, 0.63 at 2° from a and 0.37 at 2° from the normal to the ab plane, with a root mean square of 0.98. On their own k-mesh, these sums have 0.11 states per eV and atom at the Fermi level.", "The resistivity times λ is 83.5 × 10⁻¹⁶ Ω m² along b, 343 at 3° from a and 920 at 3° from the normal to the ab plane, with a harmonic mean of 188.", "In this method it has few carriers, whose number rests on a slight overlap of the bands, so these figures are only rough.", "The remaining notes are on the crystal's structure and ground state.", "Another structure of this formula, one from Alexandria in space group Pnnm, lies 25 meV per atom below the crystal."]}, "run_times": {"this_property": ["r²SCAN+rVV10 single point with band energies, 5 runs (9 atoms, 144 k-points): from 11 s (bands at 320 k-points) to 35 s (bands at 481 k-points) on 16 vCPUs, summing to 2.0 min.", "BoltzTraP2, band interpolation and Boltzmann transport, 3 runs (9 atoms, 3 bands): from 2 s (69 irreducible k-points) to 3 s (481 irreducible k-points) on 4 vCPUs (AMD EPYC), summing to 7 s.", "Together these used 32 vCPU-minutes."]}}